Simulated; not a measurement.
{"formula": "CdSe", "space_group": "P6_3mc", "property": "relaxed structure and ground state", "method": {"name": "AM05", "program": "VASP 6.6.1", "in_general": "The crystal is relaxed with density functional theory in VASP, a plane-wave PAW code, using AM05, a GGA functional, with spin. DFT starts from a learned potential's guess (PET-MAD or PET-OMat) where that lies near the starting structure, and from the starting structure too where the guess goes far. A few collinear magnetic orders are tried wherever a moment survives, and the relaxation keeps the starting symmetry unless such an order lowers it. All this is at 0 K, for perfectly ordered crystals, without zero-point energy, spin–orbit coupling, a Hubbard U or long-range dispersion forces. VASP gives the energies, forces and stresses, and our own optimiser moves the atoms and the cell, with the stress corrected for the finite cutoff."}, "structure": {"cell": {"a": 4.318, "c": 7.044}, "sites": [["Cd", "2b", "1/3", "2/3", 0], ["Se", "2b", "1/3", "2/3", 0.3759]], "relaxed_in": "AM05", "starting_structure": "a measured one from the Crystallography Open Database", "before_relaxation": {"space_group": "P6_3mc", "cell": {"a": 4.299, "c": 7.01}, "sites": [["Cd", "2b", "1/3", "2/3", 0], ["Se", "2b", "1/3", "2/3", 0.3768]]}}, "values": {"volume_Å3_per_atom": 28.44, "density_g_per_cm3": 5.59, "formation_energy_eV_per_atom": -0.594, "band_gap_eV": 0.61, "least_direct_gap_eV": 0.61, "magnetic_order": "none"}, "measured": ["Measured at an unlisted temperature: a = 4.299 Å and c = 7.010 Å (Freeman et al., Acta Crystallographica A, 1977; COD 9016056). The relaxed volume is 1.4% larger. In the measured cell, the relaxed fractional coordinates put every atom within 0.01 Å of its measured place."], "notes_on_the_results": {"notes": ["Relaxed CdSe: space group P6_3mc, 4 atoms in the primitive cell, 28.44 Å³ per atom, 5.59 g/cm³", "Neighbours: Cd has 4 Se (3 at 2.64 and 1 at 2.65 Å) [CdSe₄ tetrahedron]. Se has 4 Cd (3 at 2.64 and 1 at 2.65 Å).", "Formation energy: −0.594 eV per atom, from hcp Cd (space group P6_3/mmc) and trigonal Se (space group P3_121).", "Magnetism: no moments survive from a start with parallel spins.", "Band gap (AM05): 0.61 eV, direct, at Γ."]}, "run_times": {"this_calculation": ["VASP, AM05 single point, 3 runs (4 atoms): from 15 s (288 k-points) to 19 s (245 k-points) on 16 vCPUs (AMD EPYC), summing to 52 s.", "The learned potential PET-OMat, finite-difference Hessian to precondition DFT's relaxation (4 atoms): 16 s on 4 vCPUs (AMD EPYC).", "VASP, AM05 relaxation (4 atoms, 108 k-points, 3 steps): 36 s on 16 vCPUs (AMD EPYC).", "VASP, AM05 single point with band energies (4 atoms, 245 k-points, bands at 115 k-points): 32 s on 16 vCPUs (AMD EPYC).", "Together these used 33 vCPU-minutes."]}}